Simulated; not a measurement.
{"formula": "Cu6MgO8", "space_group": "Fm-3m", "property": "magnetocrystalline anisotropy and orbital moments", "method": {"name": "r²SCAN with spin–orbit coupling, by second variation with a local stand-in for r²SCAN's exchange–correlation kernel in the spins' response", "program": "dft", "known_error": "On 20 ferromagnetic metals in our tests, given their measured structures and orders, it had the measured easy direction for 15 and the anisotropy constant within a factor of two for 10, but another order can reverse its sign."}, "notes": ["These values belong to the calculated collinear order, which may well not be the real one, and another order would have others.", "The finest k-mesh has 1,536 points, with 107 empty bands and a smearing of 0.1 eV.", "The remaining notes are on the crystal's structure and ground state.", "Without a U, r²SCAN can turn an insulating oxide or halide with moments into a metal.", "r²SCAN can give a metal moments that are too large, or that the real one lacks, and can choose the wrong order."], "caution": "The crystal's structure or ground state is in some doubt; see the notes after the results.", "values": {"anisotropy_constant_MJ_per_m3": null}, "structure": {"cell": {"a": 9}, "sites": [["Cu", "24d", 0, 0.25, 0.25], ["Mg", "4a", 0, 0, 0], ["O", "32f", 0.1411, 0.1411, 0.1411]], "relaxed_in": "r²SCAN", "starting_structure": "a calculated one, made by putting other elements into a structure from the Materials Project or the Crystallography Open Database and relaxing it with the learned potential PET-OMat"}, "ground_state": {"method": "r²SCAN", "program": "dft", "energy_above_hull_meV_per_atom": 16, "magnetic_order": "ferrimagnetic", "kind_of_order_is_decided_in_this_method": false}, "notes_on_the_results": {"notes": ["None of the figures below is given as a value, since it is an oxide or a halide that comes out as a metal, which is often false and then spoils the anisotropy.", "Spin–orbit coupling is added to the collinear state by second variation. In r²SCAN the spin moments within atomic spheres are Cu 0.36 and −0.46; O 0.12 and 0.02 μB. The net spin moment gives μ₀M = 0.12 T.", "The easiest direction comes out as c. Spins along [1 −1 0] cost 0.045 meV per magnetic atom more, and along [110], the hardest, 0.098. The barrier between the first two is K = 0.235 MJ/m³, to within about 0.022 from the k-points and their smearing. The order has less symmetry than the crystal, and these directions are for one of its domains.", "Orbital moments within atomic spheres, in second variation, with the spins along c and then along [1 −1 0], and positive where parallel to the atom's spin: Cu 0.022 and 0.020 μB.", "In the calculated order, spins are opposed in 1/3 of the Cu–Cu pairs at 3.18 Å and in 1/3 at 4.50 Å. The real crystal's pattern can be another.", "The remaining notes are on the crystal's structure and ground state.", "The magnetic order is undecided, since the lowest states are too close to rank with confidence.", "In its magnetic order, a distortion strains the crystal by up to 0.7% and shifts atoms by up to 0.03 Å, which is averaged out in the structure that is given."]}, "run_times": {"this_property": ["r²SCAN single point with force-theorem magnetic anisotropy, 2 runs (15 atoms, 192 k-points, spin-polarised): 38 s and 92 s (1,536-point k-mesh for the non-self-consistent bands) on 16 vCPUs (AMD EPYC).", "pymatgen, Ewald sums of magnetic dipoles: 1 s on 4 vCPUs (AMD EPYC).", "Together these used 35 vCPU-minutes."]}}